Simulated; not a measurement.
{"step": "SiH3N(CH3)2* → N(CH3)2* + SiH3*", "covered_by": "(Cp)*, 6 in the cell, or 3.6 a nm²", "abbreviations": {"Cp": "cyclopentadienyl, C5H5"}, "face": "tetragonal MoSi₂(112)", "about": "Part of a network of reactions for the thermal atomic layer deposition of MoSi2 on itself. The slab was cut from the crystal at rev-vdW-DF2's lattice (a = 3.215, c = 7.867 Å), and is 8.3 Å thick, with its lowest 57% of atoms held and Si outermost. In rev-vdW-DF2 it had the lowest surface energy of 19 endings of 9 low-index faces that aren't polar, each in its smallest cell, at chemical potentials midway between those of the film's equilibria with its two neighbouring solids. In rev-vdW-DF2's tests of this slab with Cl, CO and an adatom, a finer k-mesh than the energies' moved an energy of adsorption by up to 0.02 eV (1.8%), a wider cell (where the site was the same) by 0.03 eV (2.3%), and more held layers by 0.09 eV (7.4%), where the percentages are of those energies' mean size. Its outer atoms shift off their symmetric places, in patterns that lie within 0.02 eV a cell of one another. The film is taken to be this form of the crystal, though it may grow in another, or be amorphous.", "method": "Plane-wave PAW DFT in our DFT code. rev-vdW-DF2 made the structures and vibrations, from starts that learned potentials proposed, and r²SCAN+rVV10, optB88-vdW and RPBE are single points on those structures. optB88-vdW is close kin to rev-vdW-DF2, so their agreement shows little. RPBE has no dispersion, so it binds large fragments too weakly, to the slab and to each other. A star marks what is adsorbed. Energies are electronic, with no zero-point energy unless they say so. PET-MAD ran with D3 dispersion. The slab is Mo32Si80, with its lowest 64 atoms held, in a cell of 1.65 nm² by 27.5 Å, with a dipole correction. Its k-mesh is 2×2 shifted for structures and 2×2 shifted for energies, which are extrapolated from a Gaussian smearing of 0.2 eV. Each energy had a search for lower electronic states. rev-vdW-DF2's also tested for a magnet, and the other methods have spin only where it found one. In a bond or a structure the slab's atoms are marked (s) and the layer's (l), and z is from the slab's highest atom under the layer alone. Atoms count as bonded within 1.22 times the sum of their covalent radii plus 0.1 Å, and hollows of different stacking aren't told apart. Wavenumbers are with the slab held still, so by the reduced mass the stretch of a bond to one of its atoms is too low, by up to about half where that atom is much the lighter. The layer is held still too, so the stretch of a heavy atom's bond to one of its light atoms can be several times too low. The layer's copies are spectators, and whatever the equation names is added to them. Every structure has that same count, which stay whole on the slab but are arranged anew, and its energy is taken against the layer alone, as its own search arranged it, which needn't be the lowest way. What is added can squeeze the spectators into the rest of a small cell, which can cost more than on a wide face at this coverage. Only a metal atom that is added, bare or in a complex, may bond to spectators, and not if one of its ligands is their like. Any other bond to one counts as another species, and so as another step. Whether such a layer would form, or last at a process's temperature, isn't tested here. Each reactant and product is at its lowest found, in a cell of its own with the whole layer. But SiH3N(CH3)2* was sought by landing the free molecule, so a lower form may lie behind a barrier. A path may pass through such a form, and the values still count from the given one.", "the_layer_alone_in_rev-vdW-DF2": {"copies_by_their_bonds": {"C to 1 Si": 6}}, "search": "The learned potential PET-MAD began 18 scans and 40 guesses with the bonds half made, tried tops in 80 further arrangements of the spectators, and refined the lowest. DFT tried 3 of its lowest paths, and a lower one may exist. Moves between sites, of the spectators too, are taken to be faster than the step.", "known_errors": ["Against 15 barriers of small molecules on Ru, Rh, Ir and NiAl, derived from measurements (three are those of functionals that match molecular beams, one of them RPBE), the mean absolute error was 0.41 eV (46% of the mean size) in rev-vdW-DF2, 0.50 (55%) in r²SCAN+rVV10, 0.35 (39%) in optB88-vdW and 0.16 (18%) in RPBE. On average rev-vdW-DF2 put the 7 from the gas 0.56 eV (77%) too low, the 5 splittings on the surface 0.29 eV (31%) too low and the 3 recombinations 0.28 eV (22%) too high. In rev-vdW-DF2, 29 differences between them of over 0.2 eV (0.87 on average) were 58% off, and 86% had the right sign. So rev-vdW-DF2 missed our pass mark (0.2 eV and 25%, with differences under 50% off and 85% right in sign). RPBE met it. Trends between faces are barely tested. No measured case had a halogen, a precursor or a large ligand, or was on Mo or a silicide.", "That check is of clean faces. Among spectators only two values were checked, water's binding among O on Ru and CO's barrier to burning among O on Rh (with 0.44 of a layer, against the measured 0.5), and the mean absolute error was 0.18 eV (20% of the mean size) in rev-vdW-DF2, 0.33 (37%) in r²SCAN+rVV10, 0.18 (21%) in optB88-vdW and 0.27 (30%) in RPBE. These are too few for a pass.", "A lower arrangement may exist. A fragment that is no step's reactant has seldom had such a start.", "Of 161 random states and tops on covered faces, a search twice as long from another seed found one lower by over 0.1 eV for 29 (18%), by 1.12 eV at most, and only a higher one for 25. It found one for 1 of the 2 that had none.", "In 14 random cases with no spin in the narrower cells, VASP's r²SCAN+rVV10 gave the saddles' heights over their two ends within 0.008 eV of this program's on average (1.0% of their mean size), and 0.04 eV at worst."], "outcome": "The top is a saddle that was converged on DFT's forces, with a negative curvature along its mode. DFT relaxations from its two sides gave the structures before and after it. Those could stop at 0.05 eV/Å, so either may be a shelf and no true minimum.", "top_above_the_reactants_eV": {"covered": {"rev-vdW-DF2": 1.45, "r²SCAN+rVV10": 1.47, "optB88-vdW": 1.54, "RPBE": 2.53, "range": "1.08 eV, 62% of their mean size (0.09 eV without RPBE)"}, "clean": {"rev-vdW-DF2": 0.44, "r²SCAN+rVV10": 0.5, "optB88-vdW": 0.47, "RPBE": 0.41}}, "top_above_the_free_molecule_eV": {"covered": {"rev-vdW-DF2": 1.07, "r²SCAN+rVV10": 1.03, "optB88-vdW": 1.0, "RPBE": 2.89, "range": "1.89 eV, 126% of their mean size (0.07 eV without RPBE)", "signs": "agree"}, "clean": {"rev-vdW-DF2": -0.84, "r²SCAN+rVV10": -0.88, "optB88-vdW": -0.83, "RPBE": 0.19}}, "rise_of_the_top_from_the_clean_face_eV": {"rev-vdW-DF2": 1.9, "r²SCAN+rVV10": 1.91, "optB88-vdW": 1.83, "RPBE": 2.7, "range": "0.87 eV, 42% of their mean size (0.08 eV without RPBE)", "signs": "agree"}, "rates": {"about": "By transition-state theory, at kT/h over the highest in free energy of the top and the two sides, with no tunnelling, diffusion or count of equivalent paths. Where two fragments meet, a constant is per site, and is to be multiplied by both coverages. The adsorbate's atoms vibrate harmonically on a rigid slab, with imaginary modes and those under 50 cm⁻¹ raised to that, which understates the entropy of what is loosely bound. They leave out the layer's own vibrations and the entropy of its arrangements. The products apart have no energy here, so no rise to them is counted.", "°C": [200, 300, 400], "forward": {"rev-vdW-DF2_zero_point_change_to_the_top_eV": -0.01, "rev-vdW-DF2_prefactor_over_the_top_at_300_°C_per_s": "2.6e+10", "log10_rate_constant_per_s": {"rev-vdW-DF2": [-5.0, -2.3, -0.4], "r²SCAN+rVV10": [-5.1, -2.4, -0.6], "optB88-vdW": [-5.9, -3.1, -1.1], "RPBE": [-16.4, -11.8, -8.5], "range": [11.4, 9.5, 8.1], "range_without_RPBE": [0.9, 0.8, 0.7]}}, "from_the_gas": {"about": "Of an ideal gas that is trapped at every collision, and then either leaves or takes this step, on 15 sites a nm². It assumes a free way to where the path begins, which may be a ready hole in the layer, so the real chance may be orders of magnitude lower.", "collisions_per_site_and_s_at_10_Pa": [9300.0, 8500.0, 7800.0], "log10_chance_per_collision_if_the_way_in_is_free": {"rev-vdW-DF2": [-17.9, -15.8, -14.3], "r²SCAN+rVV10": [-17.6, -15.5, -14.0], "optB88-vdW": [-17.2, -15.2, -13.7], "RPBE": [-37.4, -31.9, -27.9], "range": [20.2, 16.7, 14.2], "range_without_RPBE": [0.7, 0.6, 0.6]}}}, "in_rev-vdW-DF2": {"apart": {"SiH3N(CH3)2*": "it lies clear of the slab", "SiH3*": "Si to 1 Mo and 1 Si; H to 1 Si"}, "along_the_path": {"before": {"eV_against_the_top_on_the_structures_mesh": -0.78, "parting_N5–Si10_Å": 1.83, "bonded": "N to 1 Si"}, "top": {"eV_against_the_top_on_the_structures_mesh": 0.0, "parting_N5–Si10_Å": 2.43, "bonded": "N to 1 Si; Si to 2 Si"}, "after": {"eV_against_the_top_on_the_structures_mesh": -0.73, "parting_N5–Si10_Å": 3.87, "bonded": "N to 1 Si; Si to 1 Si"}}, "at_the_top": {"bonds_to_the_slab_Å": {"N5–Si(s)": [1.82], "Si10–Si(s)": [2.46, 2.86]}, "own_bonds_Å": {"C1–N5": 1.46, "N5–C6": 1.46, "Si10–H11": 1.51, "Si10–H12": 1.51, "Si10–H13": 1.51}, "bader_charge_e": -0.54, "bader_charges_e": {"C1": 0.32, "N5": -1.41, "C6": 0.32, "Si10": 2.06}, "work_function_eV": {"the_layer_alone": 4.54, "with_it": 4.41}, "wavenumbers_cm-1": "226i 114 126 142 184 201 219 221 270 310 343 409 483 511 779 813 842 930 958 1036 1076 1123 1153 1218 1375 1400 1411 1428 1432 1450 1931 2012 2058 2896 2911 2962 2968 3043 3086", "to_the_nearest_spectators_Å": ["H12–H(l) 1.91", "H4–H(l) 2.13", "Si10–H(l) 2.86"], "structure_Å": "C1 0.00 0.00 2.53; H2 -0.32 0.42 3.50; H3 0.50 0.78 1.96; H4 0.72 -0.82 2.72; N5 -1.15 -0.49 1.77; C6 -1.75 -1.65 2.41; H7 -2.02 -1.41 3.45; H8 -2.66 -1.95 1.88; H9 -1.06 -2.52 2.42; Si10 -2.92 1.17 1.79; H11 -3.55 -0.07 1.21; H12 -1.65 2.00 1.72; H13 -3.29 1.18 3.25; Si(s) -0.97 -0.59 -0.04; Si(s) -1.67 1.92 -0.68; Si(s) -4.06 2.46 0.02; H(l) -0.13 2.84 2.51; H(l) 2.63 -1.74 2.46; H(l) -5.16 -0.51 2.35"}}, "notes": ["SiH3N(CH3)2* is bound differently on the clean face (N to 1 Si), so the two faces' values are of unlike states.", "Some of the clean face's values are from a cell of another width.", "In RPBE the reactant lies above the free molecule at this structure, so barriers and rates from that state mean little there."], "run_times": ["a search for a fragment's layers with the learned potential PET-MAD (212 atoms): 7,600 s on 16 vCPUs (AMD EPYC).", "anneals by molecular dynamics, and relaxations with a learned potential, and not DFT (172 atoms): 122 s on one shared H100.", "relaxations with a learned potential, and not DFT (172 atoms): 3 s on one shared H100.", "rev-vdW-DF2 relaxation of a slab in our DFT code, 5 runs (172 atoms): 415 to 617 s each on 16 vCPUs (AMD EPYC).", "rev-vdW-DF2 single point on a slab in our DFT code, with a search for lower electronic states, 3 runs (172 to 185 atoms): 104 to 389 s each on 16 vCPUs (AMD EPYC, Intel Xeon).", "a search for a fragment's poses with the learned potential PET-MAD (125 atoms): 929 s on 16 vCPUs (AMD EPYC).", "a search for a step's saddles with the learned potential PET-MAD, 2 runs (125 to 185 atoms): 1,924 to 3,936 s each on 16 vCPUs (AMD EPYC).", "a search for a fragment's poses among spectators with the learned potential PET-MAD (185 atoms): 1,171 s on 16 vCPUs (Intel Xeon).", "rev-vdW-DF2 search for a saddle and its ends in our DFT code, with the learned potential PET-MAD choosing the steps (185 atoms): 2,599 s on 16 vCPUs (AMD EPYC).", "r²SCAN+rVV10 single point on a slab in our DFT code, with a search for lower electronic states, 2 runs (172 to 185 atoms): 201 to 311 s each on 16 vCPUs (AMD EPYC, Intel Xeon).", "optB88-vdW single point on a slab in our DFT code, with a search for lower electronic states, 2 runs (172 to 185 atoms): 50 to 65 s each on 16 vCPUs (AMD EPYC).", "RPBE single point on a slab in our DFT code, with a search for lower electronic states, 2 runs (172 to 185 atoms): 59 to 67 s each on 16 vCPUs (AMD EPYC, Intel Xeon).", "rev-vdW-DF2 force constants of an adsorbate by finite differences in our DFT code, 3 runs (185 atoms): 449 to 1,225 s each on 16 vCPUs (AMD EPYC, Intel Xeon)."]}